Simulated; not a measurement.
{"formula": "RuAl", "space_group": "Pm-3m", "property": "relaxed structure and ground state", "method": {"name": "rev-vdW-DF2", "program": "VASP 6.6.1", "in_general": "The crystal is relaxed with density functional theory in VASP, a plane-wave PAW code, using rev-vdW-DF2, a nonlocal van der Waals functional, with spin. DFT starts from a learned potential's guess (PET-MAD or PET-OMat) where that lies near the starting structure, and from the starting structure too where the guess goes far. A few collinear magnetic orders are tried wherever a moment survives, and the relaxation keeps the starting symmetry unless such an order lowers it. All this is at 0 K, for perfectly ordered crystals, without zero-point energy, spin–orbit coupling or a Hubbard U. VASP gives the energies, forces and stresses, and our own optimiser moves the atoms and the cell, with the stress corrected for the finite cutoff."}, "values": {"volume_Å3_per_atom": 13.38, "density_g_per_cm3": 7.95, "formation_energy_eV_per_atom": -0.634, "band_gap_eV": 0.0, "magnetic_order": "none"}, "structure": {"cell": {"a": 2.991}, "sites": [["Ru", "1a", 0, 0, 0], ["Al", "1b", 0.5, 0.5, 0.5]], "relaxed_in": "rev-vdW-DF2", "starting_structure": "a measured one from the Crystallography Open Database", "before_relaxation": {"space_group": "Pm-3m", "cell": {"a": 2.992}, "sites": [["Ru", "1a", 0, 0, 0], ["Al", "1b", 0.5, 0.5, 0.5]]}}, "measured": ["Measured at an unlisted temperature: a = 2.992 Å (Acta Metallurgica 41, 863, 1993; COD 1527371). The relaxed volume is 0.1% smaller."], "notes_on_the_results": {"notes": ["Relaxed RuAl: space group Pm-3m, 2 atoms in the primitive cell, 13.38 Å³ per atom, 7.95 g/cm³", "Neighbours: Ru has 8 Al at 2.59 Å and 6 Ru at 2.99 Å. Al has 8 Ru at 2.59 Å and 6 Al at 2.99 Å.", "Formation energy: −0.634 eV per atom, from hcp Ru (space group P6_3/mmc) and fcc Al (space group Fm-3m).", "Magnetism: no moments. No lower state came from starting with parallel spins.", "Band gap (rev-vdW-DF2): none, so it is a metal. The density of states at the Fermi level, averaged over about 0.1 eV, is 0.81 per eV per atom."]}, "run_times": {"this_calculation": ["VASP, rev-vdW-DF2 single point, 3 runs (2 atoms, light settings): from 10 s (1,458 k-points) to 14 s (1,458 k-points, spin-polarised) on 16 vCPUs, summing to 36 s.", "The learned potential PET-OMat, finite-difference Hessian to precondition DFT's relaxation, 2 runs (2 atoms): 8 s each on 4 vCPUs (Intel Xeon).", "VASP, rev-vdW-DF2 relaxation, 2 runs (2 atoms, 3 steps): 27 s (13×13×13 k-mesh) and 52 s (4,394 k-points) on 16 vCPUs (AMD EPYC).", "VASP, rev-vdW-DF2 single point with band energies (2 atoms, 1,458 k-points, bands at 146 k-points): 18 s on 16 vCPUs (Intel Xeon).", "Together these used 37 vCPU-minutes."]}}